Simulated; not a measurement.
{"formula": "ZrS3", "space_group": "P2_1/m", "property": "the optical frequencies, with the atoms that move in each", "method": {"name": "lattice dynamics at Γ, starting from the crystal as relaxed in LAK", "program": "VASP 6.6.1", "run_in": "LAK", "as_run": ["VASP calculated the vibrations at Γ from displacements in LAK, for the relaxed crystal."], "in_general": "The harmonic frequencies at the zone centre of the primitive cell are calculated in the ground state's own method and magnetic order, for a metal or an insulator. They leave out the longitudinal shift, anharmonicity and the rest of the zone, so they can't show that a crystal is stable. Against 15 or more crystals' measurements, r²SCAN's and HSE06's highest frequency was typically 2 or 3% off, more if soft. Our DFT code gives the force constants, or VASP the forces on displaced atoms, from which our own scripts take them. The scripts impose the crystal's symmetry and the acoustic sum rule, and find the modes."}, "notes": ["VASP calculated the vibrations at Γ from displacements in LAK, for the relaxed crystal."], "values": {"lowest_optical_vibration_at_Γ_in_cm⁻¹": 78, "highest_vibration_at_Γ_without_the_longitudinal_shift_in_cm⁻¹": 555}, "structure": {"cell": {"a": 5.25, "b": 3.689, "c": 9.231, "beta": 97.15}, "sites": [["Zr", "2e", 0.2168, 0.25, 0.3473], ["S", "2e", 0.0184, 0.25, 0.8244], ["S", "2e", 0.6263, 0.25, 0.8261], ["S", "2e", 0.7385, 0.25, 0.448]], "relaxed_in": "LAK", "starting_structure": "a calculated one from the Materials Project"}, "notes_on_the_results": {"notes": ["Optical vibrations at Γ in cm⁻¹, each with the element that has the largest share of its kinetic energy: 78 (67% S), 93 (56% Zr), 102 (90% S), 118 (61% S), 132 (100% S), 138 (100% S), 145 (50% Zr), 213 (95% S), 218 (97% S), 224 (56% S), 231 (53% S), 234 (100% S), 269 (75% S), 274 (76% S), 282 (61% S), 282 (77% S), 307 (97% S), 310 (75% S), 344 (73% S), 552 (100% S), 555 (99% S). In a polar crystal these are the transverse frequencies.", "Each element's frequency in cm⁻¹, if one of its atoms moved in every primitive cell, all in step, with the other atoms held, as a root mean square over sites and directions: Zr 193 and S 274. That leaves out the forces between an atom and its own copies, the nearest 3.7 Å away, so an atom that moved alone could be far faster. The root mean square of all the frequencies at Γ, with the three acoustic ones as zero, is 256 cm⁻¹."]}, "run_times": {"this_calculation": ["VASP, LAK forces in one displaced cell for Γ phonons, 16 runs (8 atoms, 80 k-points): 74 s to 2.3 min each on 16 vCPUs, summing to 26 min."]}}